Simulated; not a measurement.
{"formula": "AgZnAsS3", "space_group": "Cc", "property": "orbital make-up of the electronic states", "method": {"name": "r²SCAN, with Löwdin's projections of the states", "program": "our DFT code", "known_error": "In our tests on 61 crystals, our DFT code and VASP agreed within 0.05 eV on a centre and 1 point on a share nine times in ten, but another choice of orbitals often changes a share by 10 to 60% of itself, and typically moves a centre by 0.1 eV, or by 0.3 for an early metal's d and 0.7 for a metal's p."}, "notes": ["Our DFT code projects the states on free atoms' orbitals, made orthogonal by Löwdin's method, and our own script averages over energy, so counts and shares are approximate.", "A shell's centre is the mean energy of the middle 80% of its filled states, over all its element's atoms, and its marks are the means around their 10% and 90% points. Its count includes its share of the bonds, so a formally empty shell has one too.", "In our tests against measurement (in arXiv:1505.05245 and arXiv:2007.11150), r²SCAN put the d states of Zn and Cd 1.6 to 3.2 eV too high.", "Energies are from the valence-band top, and states are counted down to −12 eV, or −17 for Zn 3d, As 4s, As 4p and S 3p. A shell may have gaps between its marks, so its centre is a mean and needn't be a level. Weight in a distant band can pull a mark far out, and the centre too.", "The shares of the highest filled and the lowest empty state are means over any states that are degenerate with them. Those within 0.3 eV can differ, since a flatter band nearby can outweigh that state.", "The rest of the states lies in shells that aren't named, such as most elements' outer s, or in no orbital, as between the atoms. At the lowest empty state it is so large that the named shells are a poor description. Most metals' empty p shells aren't projected on, so their neighbours' counts and shares take in part of that weight.", "The remaining notes are on the crystal's structure and ground state.", "r²SCAN puts Cu's and Ag's filled d levels too high, so such a compound's gap is typically 0.6 to 1.1 eV too narrow, and can close."], "structure": {"cell": {"a": 6.578, "b": 11.089, "c": 7.619, "beta": 115.04}, "sites": [["Ag", "4a", 0, 0.0425, 0], ["Zn", "4a", 0.0293, 0.2865, 0.5298], ["As", "4a", 0.4974, 0.1364, 0.5012], ["S", "4a", 0.379, 0.3708, 0.1547], ["S", "4a", 0.423, 0.2706, 0.7038], ["S", "4a", 0.4261, 0.0338, 0.1248]], "relaxed_in": "r²SCAN", "starting_structure": "a calculated one from the Alexandria database"}, "values": {"filled_shells": {"Ag 4d": {"electrons_per_atom": 9.9, "centre_eV": -2.85, "lower_mark_eV": -4.1, "upper_mark_eV": -1.1}, "Zn 3d": {"electrons_per_atom": 10.0, "centre_eV": -6.54, "lower_mark_eV": -6.8, "upper_mark_eV": -5.8}, "As 4s": {"electrons_per_atom": 1.8, "centre_eV": -10.25, "lower_mark_eV": -14.8, "upper_mark_eV": -1.8}, "As 4p": {"electrons_per_atom": 2.7, "centre_eV": null, "lower_mark_eV": null, "upper_mark_eV": -1.0}, "S 3p": {"electrons_per_atom": 4.8, "centre_eV": -2.89, "lower_mark_eV": -6.1, "upper_mark_eV": -0.6}}, "shares_within_0.3_eV_of_the_valence_band_top_percent": {"S 3p": 66, "Ag 4d": 14, "As 4p": 9, "As 4s": 6, "Zn 3d": 1, "the rest": 4}, "shares_within_0.3_eV_of_the_conduction_band_bottom_percent": {"As 4p": 39, "S 3p": 23, "As 4s": 2, "Ag 4d": 1, "the rest": 34}, "shares_of_the_highest_filled_state_percent": {"S 3p": 63, "As 4p": 14, "Ag 4d": 10, "As 4s": 8, "Zn 3d": 1, "the rest": 5}, "shares_of_the_lowest_empty_state_percent": {"As 4p": 31, "S 3p": 12, "the rest": 57}}, "ground_state": {"method": "r²SCAN", "program": "our DFT code", "energy_above_hull_meV_per_atom": 35, "magnetic_order": "none"}, "notes_on_the_results": {"notes": ["Part of As 4p lies far down, among the s bands, which pull its lower mark down to −12.5 eV, and can pull its centre too, which comes out at −4.74 eV, so neither is given as a value."]}, "run_times": {"this_property": ["Our DFT code, r²SCAN single point with density of states (12 atoms, 100 k-points, 968-point k-mesh for the density of states): 55 s on 16 vCPUs (AMD EPYC)."]}}